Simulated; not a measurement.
{"step": "RuH2* + H* → RuH* + H2*", "face": "RuAl(110)", "about": "Part of a network of reactions for the thermal atomic layer deposition of RuAl on itself. The slab was cut from the crystal at rev-vdW-DF2's lattice (a = 2.993 Å), and is 6.3 Å thick, with its lowest 50% of atoms held and Al and Ru outermost. In rev-vdW-DF2 its surface energy is 42% above that of the lowest face that was tried, (100), at chemical potentials midway between those of the film's equilibria with its two neighbouring solids. In rev-vdW-DF2's tests of this slab with Cl, CO and an adatom, a finer k-mesh than the energies' moved an energy of adsorption by up to 0.007 eV (0.4%), a wider cell (where the site was the same) by 0.01 eV (0.6%), and more held layers by 0.05 eV (2.7%), where the percentages are of those energies' mean size. The clean slab has no moment in rev-vdW-DF2, but r²SCAN+rVV10 has a magnetic state that is 1 meV an atom lower, which isn't used.", "method": "Plane-wave PAW DFT in our DFT code. rev-vdW-DF2 made the structures and vibrations, from starts that learned potentials proposed, and r²SCAN+rVV10, optB88-vdW and RPBE are single points on those structures. optB88-vdW is close kin to rev-vdW-DF2, so their agreement shows little, and RPBE has no dispersion, so it binds large fragments too weakly. A star marks what is adsorbed. Each fragment is alone in its cell on a clean face, where a film that grows is crowded and rough. Energies are electronic, with no zero-point energy unless they say so. The slab is Al32Ru32, with its lowest 32 atoms held, in a cell of 1.01 nm² by 27.5 Å, with a dipole correction. Its k-mesh is 2×2 shifted for structures and 3×3 for energies, which are extrapolated from a Gaussian smearing of 0.2 eV. Each energy had a search for lower electronic states. rev-vdW-DF2's also tested for a magnet, and the other methods have spin only where it found one. Wavenumbers are with the slab held still, so by the reduced mass the stretch of a bond to one of its atoms is too low, by up to about half where that atom is much the lighter. Reactants and products are each at their lowest found, and apart, from runs that aren't among those timed here. For a metal complex that any cycle doses, a whole silane, H2, O2, O3 and N2O, that is only among the forms in which it lands from the gas. Atoms count as bonded within 1.22 times the sum of their covalent radii plus 0.1 Å, and hollows of different stacking aren't told apart.", "search": "The learned potential PET-MAD began 36 scans and 80 guesses with the bonds half made, and refined the lowest. Another learned potential climbed from 32 copies of the lowest tops. DFT tried 1 of the lowest paths, and a lower one may exist. Moves between sites and conformers are taken to be faster than the step. One calculator jumped between all these structures, which is the likely cause of any warning on its trajectory's energy.", "known_errors": ["Against 15 barriers of small molecules on Ru, Rh, Ir and NiAl, derived from measurements (three are those of functionals that match molecular beams, one of them RPBE), the mean absolute error was 0.41 eV (46% of the mean size) in rev-vdW-DF2, 0.50 (55%) in r²SCAN+rVV10, 0.35 (39%) in optB88-vdW and 0.16 (18%) in RPBE. On average rev-vdW-DF2 put the 7 from the gas 0.56 eV (77%) too low, the 5 splittings on the surface 0.29 eV (31%) too low and the 3 recombinations 0.28 eV (22%) too high. In rev-vdW-DF2, 29 differences between them of over 0.2 eV (0.87 on average) were 58% off, and 86% had the right sign. So rev-vdW-DF2 missed our pass mark (0.2 eV and 25%, with differences under 50% off and 85% right in sign). RPBE met it. Trends between faces are barely tested. No measured case had a halogen, a precursor or a large ligand, or was on Mo or a silicide.", "In all 26 whole reactions that were checked against tabulated enthalpies (of metal halides, carbonyls and RuO₄), all four methods put the way from the gaseous precursor to the film too far uphill, by a mean 1.6 to 1.9 eV a molecule (47% to 57% of the mean size). Their spread doesn't show this error, and how it's shared among the steps is unknown.", "A random 162 steps were searched again on PET-MAD alone, about three times as hard and from another seed. In rev-vdW-DF2 its top was over 0.1 eV lower (about 14% of a typical barrier) in 24, and that much higher in 11. Only 10 of the lower ones were converged saddles that lead to the products, and those were at most 0.5 eV lower.", "As a test of the program alone, VASP made r²SCAN+rVV10 single points on the same structures for 1099 steps of smaller fragments without spin. Its barriers differed from our DFT code's by a mean 0.004 eV (0.6% of their mean size), and by at most 0.03."], "outcome": "On the lowest proposed path DFT couldn't converge this step's saddle, so the barrier is only an estimate, which may be too high or too low. The top is no stationary point: DFT relaxed it with its reacting coordinates held where PET-MAD's path was highest, and with springs on any other bond within the adsorbate that was about to part. ", "reaction_energy_eV": {"rev-vdW-DF2": 0.32, "r²SCAN+rVV10": 0.29, "optB88-vdW": 0.29, "RPBE": 0.21, "range": "0.11 eV, 40% of their mean size (0.03 eV without RPBE)", "signs": "agree"}, "in_rev-vdW-DF2": {"apart": {"RuH2*": "Ru to 2 Al and 2 Ru; H to 1 Ru (×2)", "H*": "H to 2 Ru", "RuH*": "Ru to 2 Al and 2 Ru", "H2*": "H to 1 Ru (×2)"}, "at_the_top": {"bonds_to_the_slab_Å": {"Ru1–Al(s)": [2.39, 2.4], "Ru1–Ru(s)": [2.45, 2.46]}, "own_bonds_Å": {"Ru1–H3": 1.64, "H2–H4": 0.75}, "bader_charge_e": -0.91, "bader_charges_e": {"Ru1": -0.67, "H2": -0.0, "H3": -0.22, "H4": -0.02}, "work_function_eV": {"clean": 4.91, "with_it": 5.24}, "d_band_centre_of_the_bonded_atoms_when_clean_eV": -0.83, "largest_move_of_a_slab_atom_Å": 0.27, "wavenumbers_cm-1": "314i 312i 58 92 115 129 154 188 397 535 1855 4317", "structure_Å": "Ru1 0.00 0.00 1.57; H2 1.57 1.83 3.57; H3 -0.03 -0.06 3.21; H4 2.06 2.33 3.83; Al(s) 1.02 1.45 -0.05; Al(s) -1.02 -1.43 -0.05; Ru(s) 1.61 -1.13 0.11; Ru(s) -1.61 1.15 0.11"}}, "doubts": ["Some of these results are doubtful; see the notes after them."], "notes_on_the_results": {"doubts": ["RuH2* has a moment, but r²SCAN+rVV10 would make the whole slab a magnet. So that method ran without spin, and its energy includes rev-vdW-DF2's change with spin, of -0.00 eV."]}, "run_times": ["a search for a fragment's poses with the learned potential PET-MAD (67 atoms): 134 s on 16 vCPUs (Intel Xeon).", "a search for a step's saddles with the learned potential PET-MAD (68 atoms): 1,433 s on 16 vCPUs (AMD EPYC).", "rev-vdW-DF2 search for a saddle and its ends in our DFT code, with the learned potential PET-MAD choosing the steps (68 atoms): 3,050 s on 16 vCPUs (Intel Xeon).", "rev-vdW-DF2 relaxation of a slab in our DFT code (64 atoms): 22 s on 16 vCPUs (AMD EPYC).", "rev-vdW-DF2 single point on a slab in our DFT code, with a search for lower electronic states, 3 runs (64 to 68 atoms): 58 to 372 s each on 16 vCPUs (AMD EPYC, Intel Xeon).", "r²SCAN+rVV10 single point on a slab in our DFT code, with a search for lower electronic states, 2 runs (64 to 68 atoms): 100 to 218 s each on 16 vCPUs (AMD EPYC, Intel Xeon).", "optB88-vdW single point on a slab in our DFT code, with a search for lower electronic states, 2 runs (64 to 68 atoms): 45 to 161 s each on 16 vCPUs (AMD EPYC, Intel Xeon).", "RPBE single point on a slab in our DFT code, with a search for lower electronic states, 2 runs (64 to 68 atoms): 26 to 39 s each on 16 vCPUs (AMD EPYC, Intel Xeon).", "searches for saddles and their ends with a learned potential, and not DFT (68 atoms): 26 s on one shared H100.", "rev-vdW-DF2 force constants of an adsorbate by finite differences in our DFT code (68 atoms): 203 s on 16 vCPUs (AMD EPYC)."]}